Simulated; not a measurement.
{"fragment": "cyclo[CCH2CH2CHCHCH2CH2CH]", "formula": "C8H11", "face": "θ-CuAl₂(001)", "about": "Part of a network of reactions for the thermal atomic layer deposition of CuAl2 on itself. The slab was cut from the crystal at rev-vdW-DF2's lattice (a = 6.044, c = 4.870 Å), and is 7.1 Å thick, with its lowest 55% of atoms held and Al outermost. In rev-vdW-DF2 it had the lowest surface energy of 29 endings of 9 low-index faces that aren't polar, each in its smallest cell, at chemical potentials midway between those of the film's equilibria with its two neighbouring solids. In rev-vdW-DF2's tests of this slab with Cl, CO and an adatom, a finer k-mesh than the energies' moved an energy of adsorption by up to 0.07 eV (5.8%), a wider cell (where the site was the same) by 0.02 eV (1.8%), and more held layers by 0.10 eV (8.0%), where the percentages are of those energies' mean size. The film is taken to be this form of the crystal, though it may grow in another, or be amorphous.", "method": "Plane-wave PAW DFT. rev-vdW-DF2 made the structures and vibrations, from starts that learned potentials proposed, and r²SCAN+rVV10, optB88-vdW and RPBE are single points on those structures. optB88-vdW is close kin to rev-vdW-DF2, so their agreement shows little, and RPBE has no dispersion, so it binds large fragments too weakly. A star marks what is adsorbed. Each fragment is alone in its cell on a clean face, where a film that grows is crowded and rough. Energies are electronic, with no zero-point energy unless they say so. The slab is Al64Cu24, with its lowest 48 atoms held, in a cell of 1.46 nm² by 25 Å, with a dipole correction. Its k-mesh is 3×3 for structures and 3×3 for energies, which are extrapolated from a Gaussian smearing of 0.2 eV. Each energy had a search for lower electronic states. rev-vdW-DF2's also tested for a magnet, and the other methods have spin only where it found one. Free molecules and solids were relaxed in rev-vdW-DF2 too, in cells and meshes of their own, and each method has one cutoff for them and the slab. Atoms count as bonded within 1.22 times the sum of their covalent radii plus 0.1 Å, and hollows of different stacking aren't told apart. Wavenumbers are with the slab held still, so by the reduced mass the stretch of a bond to one of its atoms is too low, by up to about half where that atom is much the lighter.", "search": "The learned potential PET-MAD relaxed 112 starts, which were made by docking it at random sites. It then tried 96 changes to the lowest. Another learned potential relaxed 144 more starts. DFT relaxed 5 of the proposed structures.", "known_errors": ["Against 9 binding energies of H, O and small molecules on Ru, Rh and Ir, derived from measurements, the mean absolute error was 0.33 eV (29% of the mean size) in rev-vdW-DF2, 0.49 (43%) in r²SCAN+rVV10, 0.33 (29%) in optB88-vdW and 0.29 (25%) in RPBE. In rev-vdW-DF2, all of them were too strong. RPBE's error is mostly that of NH₃ and two alkanes, which it binds too weakly or not at all. In rev-vdW-DF2, 7 differences between them of over 0.2 eV (0.61 on average) were 25% off, and 100% had the right sign. So rev-vdW-DF2 missed our pass mark (0.2 eV and 25%, with differences under 50% off and 85% right in sign). Trends between faces are barely tested. No measured case had a halogen, a precursor or a large ligand, or was on Mo or a compound.", "A random 75 early fragments were searched again, about three times as hard and from another seed. In rev-vdW-DF2 that found a state over 0.1 eV lower (3% of a mean formation energy) in 6 of them, by at most 0.8 eV. The larger ones among them had had about 50 to 65 starts on PET-MAD, where later ones have 112."], "first_starts_that_became_something_else_on_PET-MAD": {"[CH]1[CH2][CH2][CH]2[CH][CH2][CH2][C]12*": 4}, "formation_energy_eV": {"reaction": "8 CH4(g) → cyclo[CCH2CH2CHCHCH2CH2CH]* + 10.5 H2(g)", "rev-vdW-DF2": 7.16, "r²SCAN+rVV10": 8.16, "optB88-vdW": 6.99, "RPBE": 9.5, "range": "2.51 eV, 32% of their mean size (1.17 eV without RPBE)", "signs": "agree"}, "in_rev-vdW-DF2": {"bonded": "C to 2 Al; C to 1 Al", "bonds_to_the_slab_Å": {"C1–Al(s)": [2.02, 2.03], "C2–Al(s)": [2.04]}, "own_bonds_Å": {"C1–C2": 1.54, "C2–C4": 1.54, "C4–C7": 1.53, "C7–C10": 1.5, "C10–C12": 1.35, "C12–C14": 1.5, "C1–C17": 1.53, "C14–C17": 1.56}, "bader_charge_e": -2.02, "bader_charges_e": {"C1": -1.26, "C2": -0.58, "C4": 0.05, "C7": 0.03, "C10": -0.09, "C12": -0.05, "C14": 0.04, "C17": 0.04}, "work_function_eV": {"clean": 4.06, "with_it": 3.87}, "largest_move_of_a_slab_atom_Å": 0.4, "poses_and_their_eV_above_it_on_the_structures_mesh": [["C to 2 Al; C to 1 Al", 0.0], ["C to 2 Al; C to 1 Al", 0.02], ["C to 2 Al; C to 1 Al (×3)", 0.47]], "structure_Å": "C1 0.00 0.00 1.52; C2 -0.92 -1.13 2.03; H3 -0.30 -2.02 2.30; C4 -1.81 -0.86 3.26; H5 -2.42 -1.76 3.43; H6 -1.18 -0.78 4.17; C7 -2.77 0.33 3.19; H8 -3.48 0.16 2.35; H9 -3.41 0.32 4.09; C10 -2.24 1.73 3.05; H11 -3.01 2.46 2.78; C12 -1.01 2.23 3.28; H13 -0.88 3.31 3.13; C14 0.21 1.47 3.70; H15 0.95 2.16 4.12; H16 -0.05 0.77 4.50; C17 0.90 0.67 2.55; H18 1.58 -0.07 3.03; H19 1.59 1.39 2.03; Al(s) 1.07 -0.77 0.00; Al(s) -1.01 1.28 0.31; Al(s) -1.88 -1.80 0.36"}, "run_times": ["a search for a fragment's poses with the learned potential PET-MAD (107 atoms): 588 s on 16 vCPUs (AMD EPYC).", "relaxations with a learned potential, and not DFT (107 atoms): 19 s on one shared H100.", "rev-vdW-DF2 relaxation of a slab, 6 runs (88 to 107 atoms): 45 to 455 s each on 16 vCPUs (AMD EPYC, Intel Xeon).", "rev-vdW-DF2 single point on a slab, with a search for lower electronic states, 3 runs (88 to 107 atoms): 29 to 243 s each on 16 vCPUs (AMD EPYC).", "r²SCAN+rVV10 single point on a slab, with a search for lower electronic states, 2 runs (88 to 107 atoms): 112 to 244 s each on 16 vCPUs (AMD EPYC, Intel Xeon).", "optB88-vdW single point on a slab, with a search for lower electronic states, 2 runs (88 to 107 atoms): 32 to 94 s each on 16 vCPUs (AMD EPYC, Intel Xeon).", "RPBE single point on a slab, with a search for lower electronic states, 2 runs (88 to 107 atoms): 34 to 38 s each on 16 vCPUs (AMD EPYC).", "rev-vdW-DF2 force constants of an adsorbate by finite differences in the DFT code, 4 runs (107 atoms): 723 to 1,392 s each on 16 vCPUs (AMD EPYC, Intel Xeon)."]}